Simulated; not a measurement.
{"material": "amorphous SiO₂/largely crystalline HfO₂ with an oxide layer of 50% B and 50% Ca", "family": "dipole layers between amorphous silica and largely crystalline hafnia", "design": {"dopant": "Ca", "codopant": "B", "share": 50}, "added_cations_1e14_per_cm2": {"B": 3.63, "Ca": 3.63}, "method": "Learned potentials made this structure. NEP89 quenched the two films, and PET-MAD relaxed them, and then, with every mass set to 25 u, melted the middle of the stack at 5000 K, held it at 3200 K for 4.5 ps, cooled it to 1400 K in 9 ps and then to 100 K, and relaxed it. r²SCAN at 500 eV (PAW, Γ point, dipole correction) then relaxed it for up to 12 steps, towards 0.12 eV/Å. Atoms tagged 0 stayed where the potentials put them, and those tagged 2 moved as one body. The undoped stacks' and crystalline oxides' values were calculated beforehand in the DFT code, with the same PAW files. A threshold shift is the vacuum step of a blank, which is the same stack with a layer of HfO₂, less this stack's.", "check_against_measurements": "This method missed its check: for six elements, differences between mean shifts were 0.32 V off, where 0.25 was allowed and predicting no change gives 0.44. That supports a large change's direction, and not its size. The other quantities are unchecked. No measured shift was compared for B. No measured shift was compared for Ca.", "limits": "There is no silicon channel, gate metal or fixed charge, and the layer was put at the interface by hand. The potentials have no explicit long-range electrostatics. PET-MAD's energies favour large dipoles more than r²SCAN's do, so it probably exaggerates differences between layers. The slab's free faces can set its gap. The melt's height is fixed by an assumed volume for each oxide, which the added thickness mostly repeats.", "note": "This is one small glass. Its step scatters from glass to glass by 0.6 to 1.2 V, depending on the layer, so only the mean of many is a prediction. A state's shares are as the DFT code divides it among the atoms, and another division would give other shares.", "zero_of_the_shifts": "The blank only adds HfO₂ to HfO₂, which should shift nothing, yet its vacuum step lies 0.26 ± 0.05 V from that of the stack with no layer, for an unknown cause. So the zero of these shifts is unsure by about that much, and those from the blank were mostly more negative than the measured ones.", "threshold_shift_of_all_cells_V": {"mean": -0.657, "standard_error": 0.076, "cells": 128, "mean_from_the_stack_with_no_layer": -0.392}, "r2SCAN": {"vacuum_step_hafnia_less_silica_eV": -1.451, "slab_gap_eV": 4.353, "highest_filled_state_shares": {"O": 0.95, "Si": 0.0, "Hf": 0.04, "B": 0.0, "Ca": 0.01}, "lowest_empty_state_shares": {"O": 0.39, "Si": 0.0, "Hf": 0.6, "B": 0.0, "Ca": 0.0}, "threshold_shift_V": -0.171, "largest_force_left_eV_per_angstrom": 0.111, "dopants": {"B": {"effective_coordination_number": 2.97, "oxygen_bond_angstrom": 1.378, "share_of_its_oxygens_on_Si": 0.08, "share_of_its_oxygens_on_Hf": 0.83}, "Ca": {"effective_coordination_number": 4.55, "oxygen_bond_angstrom": 2.35, "share_of_its_oxygens_on_Si": 0.05, "share_of_its_oxygens_on_Hf": 0.89}}, "Si_O_Si_bridges": 48, "oxygens_on_one_Si": 1, "O_O_bonds": 0}, "structure_from_the_learned_potentials": {"cell_angstrom": [10.5, 10.5, 28.0], "elements": "O Si O Si O O O Si Si Si Si O O O O O O O Si O O O O O O O O Si Si O O O Si Si Si Si O O O O O Si O Si Si O O Si O O O Si Si Si O O Si O O O O O O O O O O Si Si O O Si O O O O Hf O Hf O Hf O O O O O O O Hf O O O O Hf O Hf Hf Hf Hf Hf O O O O O O O O Hf Hf O O O O O O O O Hf Hf O O Hf O Hf O O Hf O Hf O Hf O O Hf O Hf O Hf Hf O Hf O O B O O Ca Ca O O O O Ca B O B O B Ca O O", "tags": "111000110111011110001100110111010010110011110001111000000001000001000001122112111111121221121221221122221211112111222112122222222112112122121122111111111111111111", "positions_angstrom": [[6.563, 2.509, 16.356], [3.383, 2.278, 11.718], [6.472, 2.359, 9.777], [8.991, 2.382, 6.127], [5.299, 9.043, 7.026], [9.316, 6.219, 5.041], [2.515, 1.41, 12.836], [9.017, 0.97, 11.286], [4.609, 7.704, 7.609], [2.104, 4.932, 11.116], [6.435, 2.458, 11.398], [1.557, 10.235, 10.095], [9.418, 9.768, 7.388], [10.291, 1.564, 12.21], [7.193, 5.271, 9.567], [3.016, 6.313, 11.108], [4.386, 5.134, 9.292], [3.86, 3.095, 7.914], [1.38, 1.75, 6.486], [6.755, 5.609, 5.034], [2.931, 3.818, 12.004], [4.552, 7.689, 9.25], [10.026, 8.776, 5.04], [5.055, 3.831, 5.775], [6.727, 3.982, 11.849], [8.838, 1.409, 9.726], [8.08, 2.36, 7.481], [4.43, 6.426, 10.272], [9.933, 6.194, 11.167], [10.492, 7.634, 11.696], [10.437, 7.407, 7.239], [7.628, 1.49, 12.011], [5.292, 5.45, 5.707], [2.692, 6.386, 6.058], [2.503, 0.699, 9.198], [8.342, 5.941, 8.667], [5.69, 6.359, 11.313], [9.711, 5.816, 9.586], [0.071, 2.704, 6.399], [8.96, 0.892, 5.422], [1.983, 4.363, 9.59], [1.025, 0.707, 12.898], [0.603, 5.154, 11.674], [0.316, 9.174, 10.932], [9.948, 10.167, 5.89], [8.339, 5.241, 7.226], [8.464, 3.611, 5.208], [7.512, 1.579, 8.772], [9.327, 9.909, 11.19], [1.002, 9.676, 12.413], [4.97, 2.062, 12.003], [4.161, 2.634, 6.392], [5.199, 0.071, 7.541], [8.218, 5.172, 5.607], [0.951, 0.298, 5.888], [2.693, 2.35, 5.72], [10.4, 7.28, 5.608], [2.547, 5.174, 7.151], [3.906, 0.121, 8.519], [0.049, 8.507, 9.47], [8.208, 7.57, 8.508], [5.4, 6.366, 7.074], [3.919, 6.022, 5.024], [6.625, 0.3, 8.249], [1.715, 1.569, 8.049], [3.033, 1.827, 10.252], [4.995, 1.237, 6.415], [9.597, 8.398, 8.238], [3.162, 4.442, 8.479], [3.12, 7.67, 6.952], [1.366, 6.71, 5.206], [7.026, 5.421, 11.176], [8.206, 2.864, 18.852], [1.856, 9.759, 22.972], [1.857, 6.262, 22.976], [6.706, 9.1, 15.434], [2.751, 4.491, 18.36], [1.854, 2.759, 22.972], [6.524, 8.904, 17.586], [0.347, 2.602, 19.381], [4.507, 1.017, 18.856], [4.747, 4.628, 18.05], [2.921, 6.539, 18.385], [0.832, 4.374, 17.555], [5.522, 0.517, 17.146], [4.261, 4.512, 20.963], [8.428, 5.96, 11.815], [9.51, 4.517, 20.961], [3.007, 8.01, 22.548], [4.397, 8.444, 16.937], [0.215, 10.144, 19.266], [9.514, 8.009, 20.963], [10.297, 6.919, 16.084], [3.003, 1.01, 22.545], [6.782, 1.012, 21.159], [0.118, 8.292, 14.657], [0.421, 9.76, 21.443], [5.672, 6.261, 21.447], [0.817, 4.992, 15.58], [4.549, 6.281, 16.697], [9.507, 1.016, 20.96], [1.536, 4.512, 21.158], [9.547, 9.764, 22.911], [9.545, 2.764, 22.912], [8.021, 7.67, 17.297], [9.549, 6.261, 22.918], [5.564, 7.192, 18.562], [0.12, 6.16, 19.377], [3.799, 8.265, 18.914], [9.771, 4.418, 18.873], [6.786, 4.513, 21.157], [8.187, 5.128, 17.896], [2.163, 0.81, 16.325], [5.665, 2.585, 19.298], [4.257, 1.011, 20.962], [7.108, 6.261, 22.975], [4.298, 9.762, 22.92], [4.928, 1.315, 15.013], [6.602, 3.809, 17.864], [8.252, 1.012, 22.544], [7.938, 10.02, 18.463], [4.298, 6.259, 22.916], [8.257, 8.01, 22.547], [1.541, 8.011, 21.156], [3.003, 4.509, 22.546], [7.105, 2.763, 22.974], [6.788, 8.01, 21.158], [5.668, 2.762, 21.446], [7.107, 9.76, 22.973], [9.011, 1.042, 18.922], [1.031, 3.265, 14.759], [5.669, 9.76, 21.447], [10.111, 1.34, 17.25], [5.399, 9.703, 19.342], [0.418, 2.762, 21.443], [2.964, 2.385, 18.442], [8.255, 4.512, 22.546], [1.532, 1.011, 21.156], [1.382, 1.024, 18.28], [0.42, 6.262, 21.447], [8.236, 7.465, 14.459], [8.211, 6.13, 15.998], [4.263, 8.017, 20.965], [4.295, 2.761, 22.915], [1.19, 0.07, 15.728], [8.975, 9.619, 14.642], [9.307, 4.53, 15.432], [9.57, 2.229, 15.183], [9.927, 8.133, 18.37], [2.887, 10.142, 18.766], [2.961, 4.775, 16.326], [0.653, 9.442, 16.272], [0.687, 0.533, 14.493], [3.091, 2.653, 15.076], [2.627, 7.264, 14.476], [2.262, 8.589, 14.433], [7.917, 8.78, 14.83], [1.548, 6.411, 14.257], [5.697, 1.453, 16.099], [4.387, 9.518, 14.997], [6.283, 5.478, 16.134], [3.89, 6.898, 14.833]]}, "structure_after_r2SCAN": {"cell_angstrom": [10.5, 10.5, 28.0], "elements": "O Si O Si O O O Si Si Si Si O O O O O O O Si O O O O O O O O Si Si O O O Si Si Si Si O O O O O Si O Si Si O O Si O O O Si Si Si O O Si O O O O O O O O O O Si Si O O Si O O O O Hf O Hf O Hf O O O O O O O Hf O O O O Hf O Hf Hf Hf Hf Hf O O O O O O O O Hf Hf O O O O O O O O Hf Hf O O Hf O Hf O O Hf O Hf O Hf O O Hf O Hf O Hf Hf O Hf O O B O O Ca Ca O O O O Ca B O B O B Ca O O", "tags": "111000110111011110001100110111010010110011110001111000000001000001000001122112111111121221121221221122221211112111222112122222222112112122121122111111111111111111", "positions_angstrom": [[6.865, 3.029, 16.216], [3.463, 2.319, 11.636], [6.53, 2.403, 9.758], [8.991, 2.382, 6.127], [5.299, 9.043, 7.026], [9.316, 6.219, 5.041], [2.618, 1.42, 12.716], [9.068, 1.002, 11.241], [4.609, 7.704, 7.609], [2.126, 4.962, 11.108], [6.509, 2.505, 11.375], [1.612, 10.282, 10.191], [9.418, 9.768, 7.388], [10.393, 1.651, 12.037], [7.201, 5.284, 9.577], [3.029, 6.34, 11.094], [4.391, 5.131, 9.296], [3.86, 3.095, 7.914], [1.38, 1.75, 6.486], [6.755, 5.609, 5.034], [3.006, 3.855, 11.974], [4.566, 7.691, 9.246], [10.026, 8.776, 5.04], [5.055, 3.831, 5.775], [6.776, 4.02, 11.864], [8.865, 1.374, 9.674], [8.08, 2.36, 7.481], [4.446, 6.429, 10.268], [9.967, 6.222, 11.146], [10.568, 7.659, 11.602], [10.437, 7.407, 7.239], [7.702, 1.546, 11.982], [5.292, 5.45, 5.707], [2.692, 6.386, 6.058], [2.518, 0.719, 9.2], [8.342, 5.941, 8.667], [5.703, 6.378, 11.312], [9.724, 5.823, 9.571], [0.071, 2.704, 6.399], [8.96, 0.892, 5.422], [1.984, 4.377, 9.591], [1.096, 0.827, 12.801], [0.629, 5.179, 11.682], [0.323, 9.205, 10.932], [9.948, 10.167, 5.89], [8.339, 5.241, 7.226], [8.464, 3.611, 5.208], [7.525, 1.571, 8.76], [9.338, 9.933, 11.211], [0.936, 9.738, 12.487], [5.036, 2.08, 11.923], [4.161, 2.634, 6.392], [5.199, 0.071, 7.541], [8.218, 5.172, 5.607], [0.951, 0.298, 5.888], [2.693, 2.35, 5.72], [10.4, 7.28, 5.608], [2.547, 5.174, 7.151], [3.906, 0.121, 8.519], [0.077, 8.622, 9.427], [8.208, 7.57, 8.508], [5.4, 6.366, 7.074], [3.919, 6.022, 5.024], [6.625, 0.3, 8.249], [1.715, 1.569, 8.049], [3.072, 1.895, 10.178], [4.995, 1.237, 6.415], [9.597, 8.398, 8.238], [3.162, 4.442, 8.479], [3.12, 7.67, 6.952], [1.366, 6.71, 5.206], [7.053, 5.463, 11.185], [8.453, 3.418, 18.677], [2.083, 10.308, 22.791], [2.084, 6.81, 22.796], [6.904, 9.628, 15.285], [2.972, 5.023, 18.176], [2.081, 3.308, 22.792], [6.748, 9.435, 17.422], [0.577, 3.138, 19.206], [4.741, 1.561, 18.676], [4.961, 5.137, 17.859], [3.158, 7.07, 18.188], [1.057, 4.895, 17.378], [5.679, 1.077, 16.922], [4.488, 5.06, 20.782], [8.459, 6.021, 11.804], [9.738, 5.066, 20.781], [3.234, 8.559, 22.367], [4.636, 8.978, 16.776], [0.43, 10.692, 19.104], [9.741, 8.558, 20.782], [10.501, 7.406, 15.985], [3.23, 1.558, 22.364], [7.009, 1.561, 20.979], [0.361, 8.836, 14.605], [0.648, 10.308, 21.262], [5.899, 6.81, 21.266], [1.036, 5.526, 15.422], [4.773, 6.803, 16.52], [9.735, 1.565, 20.779], [1.763, 5.06, 20.977], [9.774, 10.312, 22.73], [9.772, 3.313, 22.732], [8.242, 8.217, 17.145], [9.776, 6.81, 22.738], [5.784, 7.716, 18.41], [0.373, 6.697, 19.2], [4.021, 8.799, 18.736], [10.0, 4.963, 18.698], [7.013, 5.061, 20.976], [8.404, 5.699, 17.772], [2.365, 1.356, 16.152], [5.904, 3.118, 19.115], [4.484, 1.56, 20.782], [7.335, 6.81, 22.795], [4.525, 10.311, 22.74], [5.175, 1.978, 14.821], [6.838, 4.361, 17.702], [8.48, 1.56, 22.364], [8.127, 10.619, 18.259], [4.525, 6.808, 22.735], [8.484, 8.559, 22.366], [1.768, 8.559, 20.976], [3.231, 5.058, 22.366], [7.332, 3.312, 22.793], [7.015, 8.558, 20.978], [5.895, 3.311, 21.266], [7.334, 10.309, 22.792], [9.242, 1.59, 18.738], [1.223, 3.806, 14.567], [5.896, 10.309, 21.267], [10.357, 1.869, 17.068], [5.628, 10.247, 19.162], [0.645, 3.31, 21.263], [3.193, 2.924, 18.289], [8.482, 5.06, 22.365], [1.759, 1.559, 20.975], [1.622, 1.563, 18.132], [0.647, 6.811, 21.266], [8.393, 7.955, 14.312], [8.436, 6.651, 15.858], [4.49, 8.566, 20.785], [4.522, 3.31, 22.734], [1.374, 0.574, 15.652], [9.184, 10.096, 14.546], [9.52, 5.04, 15.306], [9.762, 2.771, 15.037], [10.173, 8.664, 18.203], [3.118, 10.681, 18.596], [3.172, 5.292, 16.134], [0.886, 9.95, 16.255], [0.812, 0.924, 14.402], [3.276, 3.196, 14.845], [2.87, 7.843, 14.372], [2.536, 9.176, 14.416], [8.11, 9.272, 14.693], [1.761, 7.019, 14.147], [5.933, 2.045, 15.921], [4.624, 10.155, 14.889], [6.511, 5.989, 15.987], [4.126, 7.42, 14.665]]}, "run_times": ["melt and quench of 2 cells with the learned potential PET-MAD, 64 runs (162 atoms): 2,116 to 6,489 s each on 4 vCPUs (AMD EPYC, Intel Xeon).", "r²SCAN relaxation, 128 runs (162 atoms): 113 to 1,052 s each on 16 vCPUs (AMD EPYC, Intel Xeon).", "HSE06 single point, 4 runs (162 atoms): 430 to 796 s each on 16 vCPUs (AMD EPYC, Intel Xeon)."]}